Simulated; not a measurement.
{"formula": "CuBr", "space_group": "F-43m", "property": "each d shell's own U and V, and the gap and moments with them", "method": {"name": "linear response for U and V, starting from the crystal as relaxed in r²SCAN", "program": "dft", "settings": {"element": "Cu"}, "run_in": "PBEsol+U+V", "as_run": ["Linear response in the DFT code, in PBEsol, gives this crystal no U. Cu has a full d shell, with every orbital at least 98% filled, and a full shell barely responds to a shift of its levels, so that a U from it would mean nothing."], "in_general": "U, the repulsion within a d shell, and V, that with the ligands' p shells, come from their occupations' response to shifted levels, self-consistently in PBEsol, on the ground state's structure and magnetic order. A U belongs to its functional and orbitals, here the 2+ ions'. Gaps missed measured ones by 0.7 eV on average. A 3d oxide's valence top can be falsely O p, as in LiCoO₂. The DFT code calculates the states, their responses and each U and V. Our own scripts take means, gaps and orbitals' shares from its outputs, and the middle of any V that it gives only as a range."}, "structure": {"cell": {"a": 5.656}, "sites": [["Cu", "4a", 0, 0, 0], ["Br", "4c", 0.25, 0.25, 0.25]], "relaxed_in": "r²SCAN", "starting_structure": "a measured one from the Crystallography Open Database"}, "values": {"mean_U_by_linear_response_in_eV": null, "mean_V_to_the_ligands_by_linear_response_in_eV": null, "band_gap_by_PBEsol+U+V_in_eV": null, "largest_moment_of_an_atom_by_PBEsol+U+V_in_μB": null, "d_share_of_the_valence-band_top_by_PBEsol+U+V_in_%": null}, "notes_on_the_results": {"notes": ["Linear response in the DFT code, in PBEsol, gives this crystal no U. Cu has a full d shell, with every orbital at least 98% filled, and a full shell barely responds to a shift of its levels, so that a U from it would mean nothing."]}, "run_times": {"this_calculation": ["PBEsol+U+V ground state (2 atoms, 3×3×3 k-mesh): 2 s on 4 vCPUs (Intel Xeon)."]}}